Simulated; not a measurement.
{"formula": "HfNi9Ga2", "space_group": "P4/mmm", "property": "Bader charges", "method": {"name": "r²SCAN, with Bader's analysis of the density", "program": "our DFT code", "known_error": "In our tests on over 100 crystals, our DFT code's and VASP's mean charges of an element differed by 0.01 e in the median, and by about 0.3 e at most, in perchlorates, where our DFT code's match a calculation with all the electrons."}, "notes": ["Sites are numbered by element in the order of the structure's list, and are given only where an element's atoms differ by 0.05 e or more.", "A Bader charge is not an oxidation state: in a salt it's usually smaller, and in an alloy it also counts how the atoms share the space.", "Our own script averages the atoms' charges, and gives any maximum of the density on a bond between two like atoms of a non-metal or metalloid to those atoms.", "Electrons between the atoms, as in an electride, count as an atom's unless the density has a maximum there.", "The values leave out spin–orbit coupling.", "The remaining notes are on the crystal's structure and ground state.", "r²SCAN can give a metal moments that are too large, or that the real one lacks, and can choose the wrong order."], "caution": "The crystal's structure or ground state is in some doubt; see the notes after the results.", "structure": {"cell": {"a": 3.613, "c": 10.641}, "sites": [["Hf", "1a", 0, 0, 0], ["Ni", "1c", 0.5, 0.5, 0], ["Ni", "2e", 0, 0.5, 0.5], ["Ni", "2h", 0.5, 0.5, 0.3389], ["Ni", "4i", 0, 0.5, 0.1776], ["Ga", "2g", 0, 0, 0.3391]], "relaxed_in": "r²SCAN", "starting_structure": "a calculated one, made by putting other elements into a structure from the Materials Project or the Crystallography Open Database and relaxing it with the learned potential PET-OMat"}, "values": {"mean_charges_e": {"Hf": 1.59, "Ni": -0.28, "Ga": 0.45}, "charges_of_unlike_sites_e": {"Ni1": -0.54, "Ni2": -0.16, "Ni3": -0.13, "Ni4": -0.34}, "mean_basin_volumes_Å3": {"Hf": 11.7, "Ni": 11.7, "Ga": 11.1}}, "ground_state": {"method": "r²SCAN", "program": "our DFT code", "energy_above_hull_meV_per_atom": 4, "magnetic_order": "ferromagnetic", "kind_of_order_is_decided_in_this_method": false}, "notes_on_the_results": {"notes": ["The remaining notes are on the crystal's structure and ground state.", "The magnetic order is undecided, since the lowest states are too close to rank with confidence."]}, "run_times": {"this_property": ["Our DFT code, r²SCAN single point with Bader charges (12 atoms, 784 k-points, spin-polarised): 61 s on 16 vCPUs (AMD EPYC)."]}}